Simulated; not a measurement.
{"film": "amorphous Ga₂O₃", "guest": "Mo", "charge": "+4", "method": "Plane-wave PAW DFT in our DFT code, at Γ, in fixed periodic cells with one added atom of the guest. Many starts were proposed by a learned potential, and r²SCAN found every structure here, with a cutoff of 330 eV, coarse grids and a held total spin. Energies are single points at those structures, with a free spin and the program's search for lower electronic states, in r²SCAN, r²SCAN+rVV10 and PBEsol at 570 eV, and in HSE06 and DD-PBE0 at 510 eV. (The cutoffs are smooth, and the program's warnings quote their upper ends, 10% higher.) Another method may prefer another site, spin or path than r²SCAN's. DD-PBE0 is PBE0 with 1/ε∞ of exact exchange, here 0.29. A full shell with a wide gap was tested for a magnetic state only in r²SCAN. There is no spin–orbit coupling, and no thermal or zero-point term. A cell's highest filled and lowest empty Kohn–Sham levels are given where they lie at the guest, shifted for its images, which can put them outside the gap.", "cells": "The film is modelled by 6 periodic cells, with no surface, which were chosen from 8 for a low energy and a wide gap. First the learned potential PET-MAD-S 1.6 quenched them from the melt at a median rate of about 50 K/ps, with springs to keep hot anions from pairing. r²SCAN, in an earlier build of our DFT code, then aged each by keeping whichever of over 100 local disturbances lowered it, and r²SCAN+rVV10 relaxed it to zero stress. This record uses 2 of them.", "check_against_measurements": "This film and charge haven't been checked. In the method's main check, which it missed, singly charged ions' barriers in SiO₂ and As₂Se₃ were about a quarter too low. Six looser comparisons were from 56% too low to 31% too high, and four disputed or doubtful measurements were missed by factors of 2 to 9.", "known_errors": "Cells' barriers scatter by a median 21% of their mean. A missed chain leaves a barrier too high, and a missed site too low. Searched twice as hard from another seed, 11 barriers under 2.8 eV moved by a mean of 7% (37% at worst). Higher ones are usually too high: 11 moved by a mean of 12% (39% at worst), mostly downwards. The RPA, at r²SCAN's structures, differed from 113 full shells' barriers by a mean of 4%, and VASP's r²SCAN from 14 barriers by 1%. In cells four times as large, 9 barriers at charge +1 moved by a mean of 1.4%, and 3 other saddles weren't found again. Real films have rarer and deeper traps, and other defects, than a few small cells do.", "film_alone": {"atoms_in_a_cell": {"Ga": 42, "O": 63}, "density_g_per_cm3": 5.33, "r²SCAN_permittivity_at_Γ_as_a_median_of_three_cells": {"static": 11.27, "optical": 3.47}, "gap_at_Γ_eV": {"r²SCAN": 2.6, "r²SCAN+rVV10": 2.55, "PBEsol": 1.95, "HSE06": 3.78, "DD-PBE0": 4.93}}, "definitions": "A cell's barrier is the highest top on the lowest chain of hops found that takes the guest from its lowest site to a site at least 10 Å away, and counts from the lowest site. The search, in r²SCAN, pulled the guest from the low sites in many directions, ran elastic bands between some of them, converged the saddles that mattered, and relaxed to both sides of each. The other methods were run only at the first site and r²SCAN's one or two highest tops, so they can miss their own highest. It's that atom's own barrier, with no field and no other defect. The charge is the whole cell's, and the barrier has no correction for its images. The film's strain energy is that of its atoms as they stand, with the guest taken away, over the untouched film. Its lasting change compares the last site with the first, each emptied and relaxed. Two of the film's atoms count as bonded up to 0.33 Å over their covalent radii's sum, unless both are Si, Ge, B or P and they share two or more N, O or C neighbours. A bond is listed as broken or made only if their distance also changes by over 0.5 Å, and a metal's contacts with metals, Si or Ge aren't listed.", "methods_spread_percent_of_r²SCAN's": 7, "methods_agree_on_the_cells'_order": true, "rates": {"about": "log₁₀ of the rate a second of such a move, from each method's mean barrier, with an assumed prefactor of 10¹³ a second, no field, and the film and the charge unchanged. An error of 0.2 eV is 1.5 powers of ten at 400 °C.", "100 °C": {"r²SCAN": -59.4, "r²SCAN+rVV10": -59.7, "PBEsol": -61.3, "HSE06": -57.1, "DD-PBE0": -55.9, "r²SCAN's_slowest_and_fastest_cells": [-69.1, -49.6]}, "400 °C": {"r²SCAN": -27.1, "r²SCAN+rVV10": -27.3, "PBEsol": -28.2, "HSE06": -25.9, "DD-PBE0": -25.2, "r²SCAN's_slowest_and_fastest_cells": [-32.5, -21.7]}}, "by_cell": {"cell 1": {"search": "7 paths that a learned potential proposed, 167 pulls and 10 bands met 151 sites and 33 converged saddles, in 10,494 force calls, of which the last 4,843 gained little or nothing.", "r²SCAN": {"lowest_site": {"film's_bonds_changed": {"broken": {"Ga–O": 8}, "made": {"Ga–O": 5}}, "neighbours_Å": "O 1.89, O 1.97, O 2.05, O 2.07, O 2.22, O 2.22", "guest's_Bader_charge_e": 2.29, "cell's_moment_μB": 2.0, "guest's_Hirshfeld_moment_μB": 1.6, "highest_filled_level": {"over_the_film's_valence_edge_eV": 0.14, "share_on_the_guest": 0.61}, "lowest_empty_level": {"over_the_film's_valence_edge_eV": 1.23, "share_on_the_guest": 0.54}, "film's_strain_energy_eV": 6.68, "atoms_within_3.6_Å_of_the_guest_xyz": "O 0.34 -1.79 -0.51; O -1.15 0.33 -1.57; O -1.72 -0.66 0.90; O -0.63 1.88 0.58; O 1.90 0.52 -1.01; O 1.23 0.56 1.77; Ga 1.83 -1.36 -1.72; Ga 1.22 2.43 1.19; Ga -2.37 1.47 1.44; Ga 0.08 0.00 3.20; Ga -3.14 -0.84 -0.52; Ga -1.55 -2.19 1.98; O 0.83 -0.65 -3.21; Ga -1.01 -0.49 -3.20; O -0.08 -1.78 2.97; O -3.30 1.07 -0.18; O 1.17 3.22 -0.68; Ga 1.90 2.12 -2.06; Ga -0.86 -3.38 -0.81"}, "highest_top": {"distance_from_the_lowest_site_Å": 4.2, "film's_bonds_changed_since_then": {"broken": {"Ga–O": 10}, "made": {"Ga–O": 9}}, "neighbours_Å": "O 1.87, O 1.89, O 1.93, O 1.97, O 2.75", "guest's_Bader_charge_e": 2.2, "cell's_moment_μB": 2.0, "guest's_Hirshfeld_moment_μB": 1.55, "highest_filled_level": {"over_the_film's_valence_edge_eV": 0.11, "share_on_the_guest": 0.59}, "film's_strain_energy_eV": 9.56, "atoms_within_3.6_Å_of_the_guest_xyz": "O 1.14 -0.45 -1.41; O 0.78 -1.02 1.39; O -0.71 1.67 0.66; O -1.65 0.04 -1.07; O -0.79 -2.43 -1.01; Ga 1.82 0.43 2.06; Ga 1.12 -2.34 -1.07; Ga -2.29 1.66 -0.45; O 2.47 1.63 0.78; O -2.58 -1.22 1.18; Ga -2.52 -1.85 -0.67; O 0.02 1.82 -2.68; Ga -1.03 0.31 -3.14; Ga -0.13 3.40 0.93; O 0.74 1.22 3.24; Ga 2.91 -0.20 -2.07"}, "hops": [{"top_eV": 3.43, "neighbours_at_the_top_Å": "O 1.84, O 2.11, O 2.13, O 2.14, O 2.17, O 2.48", "next_site_eV": 1.69, "neighbours_there_Å": "O 1.97, O 1.99, O 2.07, O 2.11, O 2.14, O 2.15", "guest_moves_Å": 0.5, "film's_largest_move_Å": 1.5}, {"top_eV": 3.07, "neighbours_at_the_top_Å": "O 1.91, O 2.03, O 2.07, O 2.12, O 2.16, O 2.31", "next_site_eV": 0.96, "neighbours_there_Å": "O 1.99, O 2.07, O 2.09, O 2.11, O 2.13, O 2.17, O 2.30", "guest_moves_Å": 2.2, "film's_largest_move_Å": 3.4, "lesser_sites_passed": 3}, {"top_eV": 4.64, "neighbours_at_the_top_Å": "O 1.87, O 1.89, O 1.93, O 1.97, O 2.75", "next_site_eV": 3.22, "neighbours_there_Å": "O 1.90, O 1.96, O 2.04, O 2.08, O 2.09, O 2.13", "guest_moves_Å": 3.5, "film's_largest_move_Å": 1.1, "lesser_sites_passed": 5}, {"top_eV": 4.2, "neighbours_at_the_top_Å": "O 1.85, O 1.95, O 1.99, O 2.02, O 2.52, O 2.62, O 2.72", "next_site_eV": 2.24, "neighbours_there_Å": "O 1.90, O 2.00, O 2.04, O 2.05, O 2.06, O 2.16", "guest_moves_Å": 3.6, "film's_largest_move_Å": 0.8, "lesser_sites_passed": 4}, {"top_eV": 4.46, "neighbours_at_the_top_Å": "O 1.88, O 1.91, O 1.93, O 1.94, O 2.48", "next_site_eV": 1.92, "neighbours_there_Å": "O 1.87, O 1.94, O 1.95, O 2.07, O 2.15, O 2.72", "guest_moves_Å": 2.0, "film's_largest_move_Å": 2.4, "lesser_sites_passed": 1}, {"top_eV": 3.9, "top_is": "the highest point of a pull or a band, as no saddle converged", "neighbours_at_the_top_Å": "O 1.79, O 1.88, O 1.98, O 2.03, O 2.72", "next_site_eV": 0.85, "neighbours_there_Å": "O 1.84, O 1.92, O 1.98, O 2.02, O 2.21", "guest_moves_Å": 1.6, "film's_largest_move_Å": 1.5, "lesser_sites_passed": 1}], "film's_bonds_changed_at_the_end": {"broken": {"Ga–O": 7}, "made": {"Ga–O": 7}}, "lasting_change_in_the_film_eV": -0.39}}, "cell 2": {"search": "12 paths that a learned potential proposed, 292 pulls and 19 bands met 333 sites and 62 converged saddles, in 21,924 force calls, of which the last 1,574 gained little or nothing.", "r²SCAN": {"first_site": {"film's_bonds_changed": {"broken": {"Ga–O": 28}, "made": {"Ga–O": 24}}, "neighbours_Å": "O 1.76, O 1.85, O 1.95, O 1.97, O 2.10", "guest's_Bader_charge_e": 2.56, "cell's_moment_μB": 0.0, "guest's_Hirshfeld_moment_μB": 0.7, "film's_strain_energy_eV": 12.02, "atoms_within_3.6_Å_of_the_guest_xyz": "O -1.72 0.16 0.34; O 0.70 1.63 -0.55; O -0.17 -0.65 -1.83; O 1.02 -1.65 0.29; O 0.70 0.76 1.83; Ga 0.67 2.71 1.03; Ga -0.61 -2.51 -1.54; Ga -2.96 -1.35 0.69; O -2.44 -2.13 -1.00; O -1.72 -2.38 1.71; Ga 2.57 0.87 2.12; Ga 1.17 -0.84 -3.17; Ga -0.57 1.35 3.26; Ga 2.34 -2.63 -0.69"}, "highest_top": {"distance_from_the_lowest_site_Å": 7.8, "film's_bonds_changed_since_then": {"broken": {"Ga–O": 30}, "made": {"Ga–O": 30}}, "neighbours_Å": "O 1.82, O 1.92, O 1.95, O 2.22, O 2.47", "guest's_Bader_charge_e": 2.21, "cell's_moment_μB": 2.0, "guest's_Hirshfeld_moment_μB": 1.6, "highest_filled_level": {"over_the_film's_valence_edge_eV": 0.56, "share_on_the_guest": 0.61}, "film's_strain_energy_eV": 11.31, "atoms_within_3.6_Å_of_the_guest_xyz": "O 1.21 1.13 -0.74; O -1.46 1.18 -0.41; O 0.19 -1.61 1.08; O 0.30 1.26 1.80; O -0.24 -0.62 -2.38; Ga -0.20 2.48 -0.83; Ga -1.08 -2.91 0.60; O 2.19 -1.81 -1.91; O -0.08 -3.27 -1.14; Ga 1.60 -2.09 2.29; Ga 2.82 -0.08 -2.15; Ga 1.10 2.96 1.65; Ga 0.49 -2.30 -2.67"}, "hops": [{"top_eV": 5.63, "top_is": "the highest point of a pull or a band, as no saddle converged", "neighbours_at_the_top_Å": "O 1.72, O 1.93, O 1.95, O 1.96, O 2.00", "next_site_eV": 0.72, "neighbours_there_Å": "O 1.68, O 1.96, O 1.99, O 2.06, O 2.09, O 2.49", "guest_moves_Å": 1.0, "film's_largest_move_Å": 2.8, "lesser_sites_passed": 2}, {"top_eV": 3.85, "neighbours_at_the_top_Å": "O 1.73, O 1.92, O 1.94, O 1.99, O 2.54, O 2.70, O 2.73", "next_site_eV": 2.3, "neighbours_there_Å": "O 1.68, O 2.00, O 2.02, O 2.07, O 2.08, O 2.21", "guest_moves_Å": 2.2, "film's_largest_move_Å": 1.8, "lesser_sites_passed": 8}, {"top_eV": 3.88, "top_is": "the highest point of a pull or a band, as no saddle converged", "neighbours_at_the_top_Å": "O 1.88, O 1.96, O 2.06, O 2.06, O 2.18, O 2.76", "next_site_eV": 0.66, "neighbours_there_Å": "O 1.97, O 2.00, O 2.03, O 2.11, O 2.16, O 2.18", "guest_moves_Å": 2.8, "film's_largest_move_Å": 2.5, "lesser_sites_passed": 6}, {"top_eV": 3.07, "neighbours_at_the_top_Å": "O 1.88, O 2.03, O 2.04, O 2.07, O 2.12", "next_site_eV": 1.2, "neighbours_there_Å": "O 1.98, O 2.00, O 2.02, O 2.10, O 2.10, O 2.14", "guest_moves_Å": 0.1, "film's_largest_move_Å": 1.1, "lesser_sites_passed": 2}, {"top_eV": 6.08, "neighbours_at_the_top_Å": "O 1.82, O 1.92, O 1.95, O 2.22, O 2.47", "next_site_eV": 2.2, "neighbours_there_Å": "O 1.84, O 1.94, O 1.97, O 2.07, O 2.23", "guest_moves_Å": 5.6, "film's_largest_move_Å": 2.0, "lesser_sites_passed": 8}, {"top_eV": 4.82, "neighbours_at_the_top_Å": "O 1.85, O 1.91, O 1.92, O 2.05", "next_site_eV": 3.62, "neighbours_there_Å": "O 1.82, O 1.95, O 2.02, O 2.13, O 2.15, O 2.62", "guest_moves_Å": 2.1, "film's_largest_move_Å": 2.2, "lesser_sites_passed": 4}], "film's_bonds_changed_at_the_end": {"broken": {"Ga–O": 23}, "made": {"Ga–O": 19}}, "lasting_change_in_the_film_eV": -0.89}}}, "doubts": ["Some of these results are doubtful; see the notes after them."], "notes_on_the_results": {"doubts": ["At the lowest site in cell 2, in r²SCAN, r²SCAN+rVV10, PBEsol, HSE06 and DD-PBE0, an electron lies in the film, away from the guest.", "At the lowest site in cell 2, the state in r²SCAN, r²SCAN+rVV10, PBEsol and HSE06 has a moment of about 0 μB, but the structure was found with 2.", "At the lowest site in cell 2, the program questions the state or energy in DD-PBE0 (changed_filling).", "At the lowest site in cell 2, the program questions the state or energy in HSE06 and DD-PBE0 (gap_may_close).", "The search in cell 2 was still finding lower chains or sites near its end."]}, "run_times": ["further relaxations at one charge, in r²SCAN at the searches' cutoff, in our DFT code, 2 runs (106 atoms): 1,195 to 2,338 s each on 16 vCPUs (AMD EPYC, Intel Xeon).", "a stretch of the search for hops, in r²SCAN at the searches' cutoff, in our DFT code, 6 runs (106 atoms): 10 to 9,730 s each on 16 vCPUs (AMD EPYC, Intel Xeon).", "searches for saddles and their ends with a learned potential, and not DFT, 4 runs (106 atoms): 374 to 612 s each on one shared H100.", "saddles from proposed paths, in r²SCAN at the searches' cutoff, in our DFT code, 2 runs (106 atoms): 5,862 to 8,480 s each on 16 vCPUs (AMD EPYC).", "a stretch of the search for hops, in r²SCAN at the searches' cutoff, in our DFT code, 3 runs (106 atoms): 857 to 1,476 s each on one H100.", "single points in r²SCAN, with the search for lower states, in our DFT code, 8 runs (105 to 106 atoms): 112 to 1,990 s each on 8 vCPUs (AMD EPYC, AMD EPYC 9755, Intel Xeon).", "single points in r²SCAN, then r²SCAN+rVV10, then PBEsol, with the search for lower states, in our DFT code, 5 runs (106 atoms): 208 to 442 s each on 8 vCPUs (AMD EPYC, Intel Xeon, Intel Xeon 6975P-C).", "single points in HSE06, then DD-PBE0, with the search for lower states, in our DFT code, 3 runs (106 atoms): 549 to 997 s each on 16 vCPUs (AMD EPYC, Intel Xeon).", "relaxations of the film with the guest taken out, in r²SCAN at the searches' cutoff, in our DFT code, 2 runs (105 atoms): 650 to 752 s each on 4 vCPUs (AMD EPYC 9755, Intel Xeon).", "bands that could complete a lower chain, in r²SCAN at the searches' cutoff, in our DFT code (106 atoms): 72 s on one H100.", "single points in HSE06, then DD-PBE0, with the search for lower states, in our DFT code, 2 runs (106 atoms): 34 to 41 s each on one H100."]}